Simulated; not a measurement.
{"formula": "CdBeS2", "space_group": "Pna2_1", "property": "refractive index and optical absorption", "method": {"name": "r²SCAN by independent particles, moved to HSE06's gap, without excitons, local fields, phonons or spin–orbit coupling", "program": "dft", "known_error": "In our tests on 54 crystals with direct gaps over 1.2 eV, it missed the refractive index measured below the gap by 3% on average, while Abbe numbers were about a quarter too high, and absorption near the edge was often only half the measured."}, "notes": ["The onsets share the error of HSE06's gap. In our tests on 150 semiconductors to which it gave 1 to 4 eV, HSE06 missed the measured gap by 0.3 eV on average, and was up to about 1 eV too narrow in ionic ones.", "The remaining notes are on the crystal's structure and ground state.", "The gap in r²SCAN is typically 20 to 30% too narrow, by our tests."], "structure": {"cell": {"a": 6.443, "b": 7.657, "c": 6.196}, "sites": [["Cd", "4a", 0.0892, 0.1223, 0], ["Be", "4a", 0.0707, 0.6257, 0.0008], ["S", "4a", 0.0502, 0.596, 0.6592], ["S", "4a", 0.1111, 0.1543, 0.5927]], "relaxed_in": "r²SCAN", "starting_structure": "a calculated one from the Alexandria database"}, "values": {"refractive_index_at_long_wavelengths": 2.29, "electronic_permittivity": 5.24, "refractive_index_at_589_nm": 2.38, "refractive_index_at_589_nm_by_polarisation": {"along a": 2.34, "along b": 2.4, "along c": 2.39}, "birefringence_at_long_wavelengths": 0.049, "birefringence_at_589_nm": 0.06, "abbe_number": 20, "onset_of_direct_absorption_at_1_per_μm_eV": 3.66, "onset_above_band_gap_eV": 0.07, "onset_of_direct_absorption_at_10_per_μm_eV": 4.51, "direct_absorption_at_589_nm_per_μm": 0, "efficiency_of_an_ideal_solar_cell_0.5_μm_thick_by_direct_absorption_percent": 0.7}, "ground_state": {"method": "r²SCAN", "program": "dft", "energy_above_hull_meV_per_atom": 31, "magnetic_order": "none"}, "notes_on_the_results": {"notes": ["Every transition is moved up by 0.56 eV, which makes the least direct gap 3.60 eV, as in HSE06. That is also its band gap.", "The transition across r²SCAN's least direct gap, at Γ, is allowed: its Kane energy 2|p|²/m is 2.36 eV, as a mean over polarisations (7.1 along a, 0.00 along b and 0.00 along c). Another strong transition lies only 0.08 eV higher, and isn't counted.", "Some polarisation reaches 1 per μm at 3.62 eV, and at 3.73 eV all of them do, a spread of 0.10 eV. By axis, it is first reached at 3.62 eV along a, 3.65 eV along b and 3.73 eV along c.", "Up to 11 eV, the mean ε₂, smoothed, has a peak of 9.6 at 7.6 eV."]}, "run_times": {"this_property": ["HSE06 single point with band energies (16 atoms, 3×3×3 k-mesh, bands at 3 k-points): 24 s on 16 vCPUs (AMD EPYC).", "r²SCAN single point with independent-particle optics, 2 runs (16 atoms, 72 k-points): 26 s (1 k-point for the optics, 29 empty bands) and 7.8 min (60 empty bands) on 4 vCPUs (Intel Xeon).", "Together these used 39 vCPU-minutes."]}}